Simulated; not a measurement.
{"material": "amorphous Al₀.₉Ti₀.₁O₀.₉₄N₀.₄ on GaSb", "family": "amorphous insulators on silicon, germanium and other cubic channels", "design": {"channel": "GaSb", "host": "Al", "guest": "Ti", "share": 0.1, "nitrogen": 0.3}, "what": "one periodic stack of amorphous Al₀.₉Ti₀.₁O₀.₉₄N₀.₄ and GaSb(001), with two interfaces", "formula": "Al74Ga48Ti8N36O85Sb40", "method": "A stack is periodic, with two abrupt interfaces on GaSb(001), and has no native oxide, interlayer, hydrogen or fixed charge. Both of the channel's faces end in Ga. The insulator has just enough extra anions to take the electrons of the faces' cut bonds. The insulator was melted and quenched between the faces by the learned potential PET-MAD, with every mass set to 25 u, under restraints that keep the channel whole, its back bonds free of anions, the anions apart and the film unpolarised. Then r²SCAN relaxed it for up to about eight steps at one k-point, with the channel's inner planes held, and lined up the two sides by the potentials at their atoms. The insulator's edges are medians over 6 cells of the glass alone, which PET-MAD quenched and r²SCAN relaxed. They are from PBE0 with 1/ε∞ of exact exchange, in one snapshot of PET-MAD's zero-point and 300 K vibrations. The channel's edges are HSE06's at r²SCAN's lattice, with the valence edge raised as spin–orbit coupling raises r²SCAN's. The code is our DFT code, but for the channel's lattice and spin–orbit shift and the glass's ε∞, which are VASP's.", "check_against_measurements": {"summary": "This method failed its check, against internal photoemission from one group on 12 channels and photoemission from seven groups on silicon. Between channels, a change in the insulator's conduction edge over the channel's valence edge was 0.68 eV off (root mean square), where 0.5 was allowed and predicting no change gives 0.70. A change of insulator was 0.69 eV off for electrons, against 0.64, and 0.87 for holes, against 0.92. Without silica, both were about twice as far off as predicting no change. Against internal photoemission, the conduction edges of insulators other than silica lay 0.5 eV too low on silicon, on average, and 0.5 eV too high on germanium. Barriers for holes were 0.7 eV too high on average, and Al₂O₃'s and HfO₂'s on silicon 0.9 to 2.3 eV too high. Nine of the alloy channels weren't compared, SiGe among them. The channel's gap, which the barrier for electrons subtracts, is unchecked, as are the density, the permittivity and the bonds.", "properties": {}}, "caveats": ["The potential feels no long-range field, and it sets where the ions near the interface end up, and so the interface's dipole. Melting eight pairs again in r²SCAN moved their mean barriers by up to 0.7 eV, and the standard errors leave that out.", "A stack has a gap if r²SCAN gives it over 0.3 eV at its one k-point. The others are averaged in, and the mean is unsound if they are the majority.", "By our own rule, a cell is partly crystallised if its cations' strongest Bragg peak is over half a perfect crystal's. Glassy ones have 0.15 to 0.4 of it, and some lie between.", "The hybrid's gaps of these glasses can miss those of real films by about 2 eV either way. Silica's is 9.9 eV against a measured 8.9 (Afanas'ev and Stesmans, 2000)."], "against_photoemission": "This very pair wasn't compared. In the check's Al₂O₃ on GaSb, the insulator's conduction edge over the channel's valence edge is within 0.1 eV of one group's measured value, and the barrier for holes is 1.14 eV above what follows from that group's gap of the insulator. Nitrogen moves the valence edge, and this design may miss by another amount.", "this_stack": {"electron_barrier_ev": 1.5, "hole_barrier_ev": 3.365, "r2scan_gap_at_one_k_point_ev": 0.862}, "mean_of_all_stacks": {"electron_barrier_ev": 2.139, "hole_barrier_ev": 2.726, "percent_with_a_gap": 70.0}, "partly_crystallised": false, "strongest_bragg_peak_of_the_cations": 0.185, "mean_atom_of_the_channel_faces": {"bonds_to_insulator_anions": 1.875, "bonds_to_insulator_cations": 0.312, "bonds_along_the_face": 0.0, "share_with_under_four_bonds": 0.125}, "largest_force_left_ev_angstrom": 0.07, "quench_ps": 13.8, "structure_from_learned_potential": {"lattice_angstrom": [[12.272, 0.0, 0.0], [0.0, 12.272, 0.0], [0.0, 0.0, 33.127]], "sites_fractional": [["Ga", 0.9596, 0.0104, 0.4676], ["Ga", 0.2385, 0.235, 0.4557], ["Ga", 0.9771, 0.4771, 0.4555], ["Ga", 0.286, 0.7743, 0.4841], ["Ga", 0.4875, 0.9574, 0.4706], ["Ga", 0.7612, 0.2831, 0.4761], ["Ga", 0.4918, 0.5199, 0.4666], ["Ga", 0.7614, 0.7791, 0.458], ["Sb", 0.1235, 0.3717, 0.4118], ["Sb", 0.3791, 0.1072, 0.4215], ["Sb", 0.1224, 0.8801, 0.4292], ["Sb", 0.362, 0.6373, 0.4216], ["Sb", 0.6195, 0.3794, 0.4245], ["Sb", 0.8585, 0.138, 0.4156], ["Sb", 0.6153, 0.8745, 0.4124], ["Sb", 0.8776, 0.6343, 0.4148], ["Ga", 0.9944, 0.2433, 0.3692], ["Ga", 0.2434, 0.9935, 0.374], ["Ga", 0.0114, 0.7574, 0.3731], ["Ga", 0.2506, 0.5036, 0.3708], ["Ga", 0.5009, 0.2478, 0.3745], ["Ga", 0.7499, 0.0034, 0.3703], ["Ga", 0.4924, 0.744, 0.3701], ["Ga", 0.7468, 0.5004, 0.373], ["Sb", 0.125, 0.125, 0.3241], ["Sb", 0.375, 0.375, 0.3241], ["Sb", 0.125, 0.625, 0.3241], ["Sb", 0.375, 0.875, 0.3241], ["Sb", 0.625, 0.125, 0.3241], ["Sb", 0.875, 0.375, 0.3241], ["Sb", 0.625, 0.625, 0.3241], ["Sb", 0.875, 0.875, 0.3241], ["Ga", 0.0, 0.0, 0.2778], ["Ga", 0.25, 0.25, 0.2778], ["Ga", 0.0, 0.5, 0.2778], ["Ga", 0.25, 0.75, 0.2778], ["Ga", 0.5, 0.0, 0.2778], ["Ga", 0.75, 0.25, 0.2778], ["Ga", 0.5, 0.5, 0.2778], ["Ga", 0.75, 0.75, 0.2778], ["Sb", 0.125, 0.375, 0.2315], ["Sb", 0.375, 0.125, 0.2315], ["Sb", 0.125, 0.875, 0.2315], ["Sb", 0.375, 0.625, 0.2315], ["Sb", 0.625, 0.375, 0.2315], ["Sb", 0.875, 0.125, 0.2315], ["Sb", 0.625, 0.875, 0.2315], ["Sb", 0.875, 0.625, 0.2315], ["Ga", 0.0, 0.25, 0.1852], ["Ga", 0.25, 0.0, 0.1852], ["Ga", 0.0, 0.75, 0.1852], ["Ga", 0.25, 0.5, 0.1852], ["Ga", 0.5, 0.25, 0.1852], ["Ga", 0.75, 0.0, 0.1852], ["Ga", 0.5, 0.75, 0.1852], ["Ga", 0.75, 0.5, 0.1852], ["Sb", 0.125, 0.125, 0.1389], ["Sb", 0.375, 0.375, 0.1389], ["Sb", 0.125, 0.625, 0.1389], ["Sb", 0.375, 0.875, 0.1389], ["Sb", 0.625, 0.125, 0.1389], ["Sb", 0.875, 0.375, 0.1389], ["Sb", 0.625, 0.625, 0.1389], ["Sb", 0.875, 0.875, 0.1389], ["Ga", 0.9995, 0.0002, 0.0875], ["Ga", 0.2631, 0.2367, 0.0937], ["Ga", 0.0053, 0.4958, 0.0956], ["Ga", 0.2409, 0.7564, 0.0896], ["Ga", 0.505, 0.9966, 0.0923], ["Ga", 0.7466, 0.2545, 0.0913], ["Ga", 0.4996, 0.5015, 0.091], ["Ga", 0.7472, 0.7554, 0.0917], ["Sb", 0.1242, 0.3574, 0.0535], ["Sb", 0.3921, 0.1237, 0.0443], ["Sb", 0.1177, 0.8748, 0.0343], ["Sb", 0.374, 0.6324, 0.0459], ["Sb", 0.6293, 0.3831, 0.0427], ["Sb", 0.8719, 0.1375, 0.0427], ["Sb", 0.638, 0.8943, 0.0424], ["Sb", 0.8832, 0.6254, 0.0528], ["Ga", 0.9793, 0.2881, 0.9993], ["Ga", 0.2796, 0.9916, 0.995], ["Ga", 0.9632, 0.7372, 0.9913], ["Ga", 0.2209, 0.5069, 0.0146], ["Ga", 0.5314, 0.2417, 0.9938], ["Ga", 0.726, 0.0642, 0.9895], ["Ga", 0.495, 0.7818, 0.0015], ["Ga", 0.7877, 0.4913, 0.0028], ["Ti", 0.1099, 0.239, 0.635], ["O", 0.4078, 0.8589, 0.508], ["O", 0.1572, 0.5771, 0.8802], ["N", 0.1236, 0.8259, 0.773], ["Al", 0.4171, 0.6918, 0.797], ["O", 0.4713, 0.0036, 0.836], ["Al", 0.7146, 0.1495, 0.9168], ["N", 0.6, 0.7068, 0.6431], ["O", 0.7945, 0.6251, 0.6873], ["O", 0.1363, 0.756, 0.6112], ["Al", 0.2135, 0.7058, 0.7813], ["O", 0.5585, 0.3987, 0.5696], ["O", 0.8708, 0.191, 0.5823], ["N", 0.9705, 0.471, 0.7145], ["Al", 0.2383, 0.4571, 0.6082], ["Al", 0.2205, 0.0458, 0.6908], ["O", 0.4079, 0.0914, 0.8953], ["Ti", 0.3182, 0.1933, 0.7662], ["O", 0.1841, 0.0493, 0.8761], ["O", 0.0407, 0.3284, 0.5383], ["Al", 0.896, 0.6884, 0.8081], ["O", 0.1849, 0.4073, 0.8432], ["Al", 0.9383, 0.9588, 0.7916], ["Al", 0.4404, 0.6752, 0.633], ["Al", 0.4581, 0.4465, 0.6603], ["Al", 0.7731, 0.8255, 0.8434], ["N", 0.6858, 0.9337, 0.8243], ["O", 0.7092, 0.4381, 0.8461], ["O", 0.5626, 0.5783, 0.8169], ["Al", 0.997, 0.4906, 0.6051], ["O", 0.8803, 0.4372, 0.5796], ["N", 0.6118, 0.1573, 0.5862], ["O", 0.6874, 0.5834, 0.5677], ["O", 0.6166, 0.6827, 0.7324], ["Al", 0.7439, 0.1515, 0.5616], ["O", 0.2838, 0.6922, 0.9251], ["Al", 0.2345, 0.5597, 0.9255], ["O", 0.3742, 0.4291, 0.8254], ["Al", 0.5449, 0.2265, 0.7673], ["Al", 0.9268, 0.0472, 0.5602], ["Al", 0.2815, 0.5235, 0.8491], ["Ti", 0.2375, 0.9251, 0.7628], ["N", 0.3655, 0.676, 0.6817], ["Al", 0.6818, 0.5803, 0.851], ["O", 0.8134, 0.9164, 0.4804], ["Al", 0.3427, 0.2527, 0.5404], ["Al", 0.1348, 0.9293, 0.8472], ["Al", 0.3213, 0.5734, 0.7201], ["Al", 0.2407, 0.7469, 0.8761], ["N", 0.4329, 0.2103, 0.729], ["Al", 0.4796, 0.4718, 0.7943], ["Al", 0.1392, 0.3423, 0.796], ["Al", 0.6356, 0.6816, 0.7829], ["Al", 0.4412, 0.0234, 0.6931], ["Al", 0.5977, 0.6005, 0.9409], ["O", 0.2294, 0.9425, 0.5926], ["O", 0.5492, 0.4711, 0.9327], ["N", 0.1061, 0.8101, 0.8757], ["O", 0.0354, 0.2318, 0.9497], ["Al", 0.7145, 0.4036, 0.7912], ["Al", 0.2433, 0.7957, 0.5799], ["Al", 0.1094, 0.1429, 0.8349], ["O", 0.3398, 0.7814, 0.7638], ["O", 0.8569, 0.8477, 0.6627], ["O", 0.2436, 0.2542, 0.9026], ["O", 0.2314, 0.3287, 0.7535], ["O", 0.1188, 0.5064, 0.5738], ["O", 0.4783, 0.8842, 0.6735], ["Al", 0.5359, 0.2256, 0.6886], ["O", 0.5754, 0.366, 0.7843], ["Al", 0.9598, 0.2822, 0.9067], ["N", 0.4782, 0.9755, 0.5864], ["N", 0.1503, 0.5123, 0.9659], ["O", 0.902, 0.3498, 0.4734], ["N", 0.7902, 0.0343, 0.9376], ["N", 0.5718, 0.0834, 0.6753], ["O", 0.2436, 0.1005, 0.9546], ["Ti", 0.0051, 0.502, 0.9453], ["O", 0.7577, 0.5036, 0.7607], ["Al", 0.8603, 0.31, 0.6135], ["O", 0.8317, 0.8052, 0.9721], ["N", 0.9744, 0.9339, 0.5956], ["Al", 0.825, 0.9282, 0.7046], ["O", 0.6857, 0.8899, 0.7125], ["Al", 0.5889, 0.0373, 0.6201], ["Al", 0.1067, 0.6581, 0.6492], ["N", 0.653, 0.169, 0.8624], ["O", 0.8394, 0.2685, 0.6653], ["O", 0.9017, 0.8373, 0.816], ["O", 0.4154, 0.5323, 0.6154], ["O", 0.0529, 0.0153, 0.8165], ["O", 0.9662, 0.625, 0.8491], ["O", 0.5744, 0.4967, 0.6808], ["N", 0.3611, 0.1611, 0.5823], ["Ti", 0.9808, 0.7629, 0.5867], ["Al", 0.912, 0.3978, 0.5265], ["O", 0.3333, 0.4761, 0.9011], ["O", 0.3825, 0.7623, 0.5928], ["N", 0.8407, 0.7995, 0.8929], ["O", 0.5318, 0.7795, 0.8006], ["N", 0.2302, 0.0804, 0.7472], ["N", 0.486, 0.5639, 0.5193], ["Ti", 0.5493, 0.9332, 0.7986], ["O", 0.3453, 0.8561, 0.8893], ["Al", 0.6816, 0.7076, 0.5954], ["Al", 0.3447, 0.985, 0.865], ["O", 0.4567, 0.2038, 0.5141], ["O", 0.8882, 0.2529, 0.7371], ["N", 0.3096, 0.3993, 0.5607], ["Al", 0.9851, 0.7317, 0.8878], ["O", 0.2222, 0.7304, 0.5322], ["O", 0.0374, 0.2369, 0.8007], ["O", 0.0307, 0.7295, 0.6885], ["Al", 0.3891, 0.7892, 0.9342], ["O", 0.0142, 0.7154, 0.5397], ["N", 0.7818, 0.0024, 0.5615], ["O", 0.4459, 0.197, 0.8073], ["O", 0.1048, 0.2738, 0.6959], ["O", 0.6495, 0.2551, 0.7215], ["O", 0.7609, 0.3702, 0.5257], ["N", 0.3384, 0.086, 0.6588], ["Al", 0.6164, 0.8431, 0.6673], ["N", 0.6325, 0.1666, 0.9637], ["N", 0.0058, 0.3518, 0.6325], ["Al", 0.3459, 0.0271, 0.6047], ["Al", 0.3588, 0.2235, 0.6316], ["Al", 0.637, 0.0281, 0.723], ["O", 0.3463, 0.4442, 0.6969], ["O", 0.1774, 0.5132, 0.497], ["O", 0.4414, 0.2901, 0.879], ["O", 0.0447, 0.461, 0.7978], ["Al", 0.7152, 0.0784, 0.8194], ["Al", 0.5003, 0.1064, 0.5502], ["Al", 0.7263, 0.002, 0.5097], ["N", 0.5123, 0.7192, 0.9508], ["O", 0.2334, 0.22, 0.8209], ["Al", 0.8006, 0.6861, 0.9333], ["Al", 0.0951, 0.5979, 0.5267], ["Al", 0.4448, 0.3905, 0.9184], ["O", 0.6318, 0.1018, 0.775], ["O", 0.5791, 0.006, 0.5119], ["Al", 0.1772, 0.3978, 0.5282], ["N", 0.9558, 0.6501, 0.9385], ["O", 0.8165, 0.262, 0.9013], ["Al", 0.779, 0.2081, 0.7066], ["N", 0.9464, 0.6563, 0.759], ["N", 0.2648, 0.904, 0.7039], ["O", 0.7936, 0.2885, 0.8089], ["O", 0.7187, 0.3504, 0.6102], ["N", 0.2147, 0.2482, 0.5101], ["Al", 0.1412, 0.1556, 0.9171], ["Al", 0.4729, 0.8466, 0.5593], ["O", 0.0372, 0.1892, 0.8782], ["N", 0.0037, 0.0772, 0.5151], ["Al", 0.8288, 0.8998, 0.9323], ["O", 0.3737, 0.8776, 0.9771], ["Ti", 0.9676, 0.3369, 0.693], ["N", 0.7481, 0.6871, 0.8195], ["O", 0.97, 0.5252, 0.5096], ["O", 0.7241, 0.5999, 0.9701], ["N", 0.9694, 0.6316, 0.6235], ["N", 0.9126, 0.4198, 0.9783], ["O", 0.1103, 0.0734, 0.6573], ["Al", 0.3031, 0.3125, 0.8562], ["Al", 0.102, 0.0064, 0.6089], ["Al", 0.8556, 0.5597, 0.7299], ["O", 0.8128, 0.7688, 0.5926], ["Al", 0.6078, 0.6449, 0.5263], ["O", 0.1836, 0.5398, 0.6478], ["Al", 0.4395, 0.4768, 0.5609], ["O", 0.6892, 0.6304, 0.8994], ["Al", 0.2338, 0.3504, 0.6983], ["Al", 0.8962, 0.7066, 0.6634], ["O", 0.9303, 0.906, 0.7403], ["Al", 0.7363, 0.2988, 0.8592], ["O", 0.2666, 0.9377, 0.8216], ["Al", 0.5856, 0.2945, 0.6046], ["O", 0.4187, 0.5737, 0.7631], ["O", 0.4982, 0.9711, 0.7434], ["Al", 0.0168, 0.7802, 0.7385], ["O", 0.6815, 0.9281, 0.6302], ["Al", 0.9031, 0.2156, 0.7867], ["Al", 0.0541, 0.5442, 0.7529], ["O", 0.684, 0.6802, 0.4861], ["Al", 0.086, 0.1907, 0.5326], ["O", 0.9923, 0.4216, 0.8932], ["N", 0.4844, 0.3031, 0.6457], ["Al", 0.7062, 0.4402, 0.5675], ["N", 0.1915, 0.5924, 0.7471], ["O", 0.0989, 0.144, 0.586], ["O", 0.7817, 0.0655, 0.7112], ["O", 0.8552, 0.0813, 0.8002], ["Al", 0.4956, 0.1588, 0.8569], ["Al", 0.6424, 0.6165, 0.6871], ["O", 0.7435, 0.1526, 0.5071], ["N", 0.2416, 0.3193, 0.6404], ["Al", 0.8138, 0.9105, 0.606], ["Ti", 0.3782, 0.8079, 0.7068], ["Al", 0.3474, 0.184, 0.9294], ["Al", 0.0536, 0.5009, 0.8518], ["N", 0.2965, 0.6676, 0.8302], ["O", 0.4176, 0.2876, 0.9572], ["O", 0.5901, 0.7637, 0.5581]]}, "structure_after_r2scan": {"lattice_angstrom": [[12.272, 0.0, 0.0], [0.0, 12.272, 0.0], [0.0, 0.0, 33.127]], "sites_fractional": [["Ga", 0.9609, 0.0061, 0.4669], ["Ga", 0.2391, 0.2354, 0.4543], ["Ga", 0.9776, 0.477, 0.4548], ["Ga", 0.2845, 0.7709, 0.483], ["Ga", 0.4871, 0.9539, 0.4698], ["Ga", 0.7639, 0.2793, 0.4748], ["Ga", 0.4929, 0.52, 0.4653], ["Ga", 0.759, 0.7757, 0.456], ["Sb", 0.1234, 0.3728, 0.4114], ["Sb", 0.3807, 0.106, 0.4219], ["Sb", 0.1233, 0.8791, 0.43], ["Sb", 0.3626, 0.6371, 0.421], ["Sb", 0.6214, 0.3792, 0.4248], ["Sb", 0.8602, 0.1363, 0.4154], ["Sb", 0.6152, 0.875, 0.4113], ["Sb", 0.8786, 0.6337, 0.4149], ["Ga", 0.9952, 0.2435, 0.3687], ["Ga", 0.2441, 0.9942, 0.374], ["Ga", 0.0118, 0.7567, 0.3729], ["Ga", 0.2512, 0.5037, 0.3703], ["Ga", 0.5024, 0.2488, 0.3745], ["Ga", 0.7501, 0.0039, 0.3696], ["Ga", 0.4924, 0.7438, 0.3695], ["Ga", 0.7468, 0.5008, 0.3729], ["Sb", 0.125, 0.125, 0.3241], ["Sb", 0.375, 0.375, 0.3241], ["Sb", 0.125, 0.625, 0.3241], ["Sb", 0.375, 0.875, 0.3241], ["Sb", 0.625, 0.125, 0.3241], ["Sb", 0.875, 0.375, 0.3241], ["Sb", 0.625, 0.625, 0.3241], ["Sb", 0.875, 0.875, 0.3241], ["Ga", 0.0, 0.0, 0.2778], ["Ga", 0.25, 0.25, 0.2778], ["Ga", 0.0, 0.5, 0.2778], ["Ga", 0.25, 0.75, 0.2778], ["Ga", 0.5, 0.0, 0.2778], ["Ga", 0.75, 0.25, 0.2778], ["Ga", 0.5, 0.5, 0.2778], ["Ga", 0.75, 0.75, 0.2778], ["Sb", 0.125, 0.375, 0.2315], ["Sb", 0.375, 0.125, 0.2315], ["Sb", 0.125, 0.875, 0.2315], ["Sb", 0.375, 0.625, 0.2315], ["Sb", 0.625, 0.375, 0.2315], ["Sb", 0.875, 0.125, 0.2315], ["Sb", 0.625, 0.875, 0.2315], ["Sb", 0.875, 0.625, 0.2315], ["Ga", 0.0, 0.25, 0.1852], ["Ga", 0.25, 0.0, 0.1852], ["Ga", 0.0, 0.75, 0.1852], ["Ga", 0.25, 0.5, 0.1852], ["Ga", 0.5, 0.25, 0.1852], ["Ga", 0.75, 0.0, 0.1852], ["Ga", 0.5, 0.75, 0.1852], ["Ga", 0.75, 0.5, 0.1852], ["Sb", 0.125, 0.125, 0.1389], ["Sb", 0.375, 0.375, 0.1389], ["Sb", 0.125, 0.625, 0.1389], ["Sb", 0.375, 0.875, 0.1389], ["Sb", 0.625, 0.125, 0.1389], ["Sb", 0.875, 0.375, 0.1389], ["Sb", 0.625, 0.625, 0.1389], ["Sb", 0.875, 0.875, 0.1389], ["Ga", 0.9988, 0.9999, 0.0875], ["Ga", 0.2645, 0.2349, 0.0938], ["Ga", 0.0061, 0.4949, 0.096], ["Ga", 0.2406, 0.755, 0.0896], ["Ga", 0.5066, 0.9951, 0.0921], ["Ga", 0.7468, 0.2532, 0.0915], ["Ga", 0.4996, 0.5008, 0.0912], ["Ga", 0.7478, 0.7553, 0.0915], ["Sb", 0.1227, 0.3536, 0.0537], ["Sb", 0.3903, 0.1196, 0.0436], ["Sb", 0.1146, 0.8711, 0.0335], ["Sb", 0.3737, 0.6305, 0.0453], ["Sb", 0.6267, 0.3788, 0.0423], ["Sb", 0.87, 0.1347, 0.0422], ["Sb", 0.6375, 0.8911, 0.0411], ["Sb", 0.8809, 0.6206, 0.0523], ["Ga", 0.9793, 0.2847, 0.9996], ["Ga", 0.2772, 0.9847, 0.9954], ["Ga", 0.9616, 0.7313, 0.9911], ["Ga", 0.2194, 0.5036, 0.015], ["Ga", 0.53, 0.2347, 0.9938], ["Ga", 0.7244, 0.0574, 0.9891], ["Ga", 0.4932, 0.7771, 0.0012], ["Ga", 0.7849, 0.4859, 0.0027], ["Ti", 0.1097, 0.2336, 0.6353], ["O", 0.4072, 0.8541, 0.5068], ["O", 0.1567, 0.5718, 0.8802], ["N", 0.1289, 0.8225, 0.7693], ["Al", 0.4193, 0.6814, 0.7984], ["O", 0.4695, 0.9966, 0.8352], ["Al", 0.7134, 0.1439, 0.9167], ["N", 0.6053, 0.6994, 0.6418], ["O", 0.7957, 0.6194, 0.6875], ["O", 0.1373, 0.7513, 0.6105], ["Al", 0.2156, 0.7008, 0.781], ["O", 0.5592, 0.3941, 0.5688], ["O", 0.8708, 0.186, 0.5818], ["N", 0.9721, 0.4648, 0.714], ["Al", 0.2375, 0.4521, 0.6077], ["Al", 0.2232, 0.0413, 0.6903], ["O", 0.4067, 0.087, 0.8947], ["Ti", 0.3168, 0.1891, 0.7665], ["O", 0.1837, 0.0444, 0.8758], ["O", 0.0418, 0.3252, 0.5376], ["Al", 0.8956, 0.6815, 0.8077], ["O", 0.1823, 0.4011, 0.8438], ["Al", 0.9361, 0.9532, 0.7914], ["Al", 0.4443, 0.6726, 0.6327], ["Al", 0.459, 0.4419, 0.6601], ["Al", 0.7718, 0.8189, 0.8429], ["N", 0.6857, 0.9273, 0.8224], ["O", 0.7088, 0.4333, 0.8456], ["O", 0.5593, 0.5724, 0.8167], ["Al", 0.9978, 0.487, 0.6047], ["O", 0.8819, 0.4331, 0.5792], ["N", 0.6119, 0.1524, 0.5858], ["O", 0.6897, 0.5788, 0.5653], ["O", 0.6127, 0.6792, 0.7313], ["Al", 0.7436, 0.1468, 0.5607], ["O", 0.2838, 0.6856, 0.9248], ["Al", 0.2333, 0.5535, 0.926], ["O", 0.3704, 0.4226, 0.8248], ["Al", 0.5427, 0.2215, 0.7668], ["Al", 0.9276, 0.0447, 0.5593], ["Al", 0.2793, 0.517, 0.8495], ["Ti", 0.2434, 0.9209, 0.7633], ["N", 0.3714, 0.6715, 0.6823], ["Al", 0.6796, 0.5753, 0.8509], ["O", 0.8133, 0.9143, 0.4783], ["Al", 0.3443, 0.2501, 0.5392], ["Al", 0.1338, 0.9253, 0.8479], ["Al", 0.3218, 0.5678, 0.72], ["Al", 0.2388, 0.7389, 0.8763], ["N", 0.4271, 0.2133, 0.7292], ["Al", 0.4773, 0.4637, 0.7943], ["Al", 0.1381, 0.3358, 0.7966], ["Al", 0.6355, 0.6753, 0.7819], ["Al", 0.4348, 0.0029, 0.6899], ["Al", 0.5964, 0.5967, 0.9405], ["O", 0.2291, 0.9374, 0.5908], ["O", 0.5479, 0.4676, 0.9308], ["N", 0.1052, 0.8034, 0.8746], ["O", 0.0344, 0.2272, 0.9498], ["Al", 0.7136, 0.3985, 0.7911], ["Al", 0.2444, 0.7904, 0.5791], ["Al", 0.1072, 0.1373, 0.8352], ["O", 0.343, 0.773, 0.7648], ["O", 0.8553, 0.8419, 0.6618], ["O", 0.2431, 0.2477, 0.9029], ["O", 0.2274, 0.3239, 0.7532], ["O", 0.1194, 0.5028, 0.5732], ["O", 0.4855, 0.8697, 0.6712], ["Al", 0.529, 0.2164, 0.688], ["O", 0.5751, 0.36, 0.784], ["Al", 0.9582, 0.2772, 0.9071], ["N", 0.4778, 0.9715, 0.585], ["N", 0.147, 0.5081, 0.966], ["O", 0.9034, 0.3491, 0.4724], ["N", 0.7911, 0.0293, 0.9367], ["N", 0.5648, 0.0741, 0.6749], ["O", 0.2413, 0.0931, 0.9542], ["Ti", 0.0028, 0.4968, 0.9454], ["O", 0.757, 0.4976, 0.7601], ["Al", 0.8608, 0.3057, 0.6127], ["O", 0.83, 0.7989, 0.9715], ["N", 0.9741, 0.93, 0.5946], ["Al", 0.8262, 0.9248, 0.7036], ["O", 0.6883, 0.8844, 0.7115], ["Al", 0.5866, 0.0322, 0.6195], ["Al", 0.1066, 0.6547, 0.6487], ["N", 0.652, 0.1631, 0.8616], ["O", 0.8395, 0.265, 0.6648], ["O", 0.9001, 0.8306, 0.815], ["O", 0.4204, 0.5296, 0.6153], ["O", 0.0506, 0.009, 0.8166], ["O", 0.9655, 0.6186, 0.8488], ["O", 0.5755, 0.4909, 0.6809], ["N", 0.3609, 0.1566, 0.5805], ["Ti", 0.9817, 0.7597, 0.5862], ["Al", 0.9137, 0.3957, 0.5257], ["O", 0.3307, 0.4682, 0.901], ["O", 0.3837, 0.7575, 0.5921], ["N", 0.8401, 0.7943, 0.8924], ["O", 0.5321, 0.7718, 0.8005], ["N", 0.2289, 0.0753, 0.7467], ["N", 0.4845, 0.5605, 0.5185], ["Ti", 0.5481, 0.9247, 0.7984], ["O", 0.3434, 0.8499, 0.8886], ["Al", 0.6842, 0.7017, 0.5936], ["Al", 0.3439, 0.9796, 0.8651], ["O", 0.4584, 0.2008, 0.513], ["O", 0.8859, 0.2474, 0.7366], ["N", 0.3102, 0.3956, 0.5606], ["Al", 0.9839, 0.7257, 0.8877], ["O", 0.2217, 0.7245, 0.5315], ["O", 0.0353, 0.231, 0.8006], ["O", 0.0309, 0.7272, 0.6876], ["Al", 0.3879, 0.7845, 0.9339], ["O", 0.0153, 0.7128, 0.5395], ["N", 0.7836, 0.9985, 0.5598], ["O", 0.4449, 0.1903, 0.8068], ["O", 0.1043, 0.2659, 0.6953], ["O", 0.645, 0.2463, 0.72], ["O", 0.7632, 0.3662, 0.5248], ["N", 0.3379, 0.0817, 0.6569], ["Al", 0.6247, 0.836, 0.6658], ["N", 0.6319, 0.1615, 0.9632], ["N", 0.0068, 0.3467, 0.632], ["Al", 0.3451, 0.0229, 0.6029], ["Al", 0.3576, 0.2191, 0.6297], ["Al", 0.6343, 0.021, 0.722], ["O", 0.345, 0.4395, 0.6959], ["O", 0.18, 0.5104, 0.4965], ["O", 0.4408, 0.286, 0.8779], ["O", 0.0448, 0.456, 0.7978], ["Al", 0.7126, 0.0731, 0.8184], ["Al", 0.5002, 0.1029, 0.5492], ["Al", 0.7268, 0.9988, 0.5083], ["N", 0.5126, 0.7166, 0.9499], ["O", 0.2311, 0.2153, 0.821], ["Al", 0.7993, 0.681, 0.9334], ["Al", 0.099, 0.5958, 0.5265], ["Al", 0.4441, 0.3842, 0.9182], ["O", 0.629, 0.0958, 0.7739], ["O", 0.5793, 0.0009, 0.5109], ["Al", 0.1782, 0.3949, 0.5277], ["N", 0.9544, 0.6452, 0.9379], ["O", 0.8152, 0.257, 0.9008], ["Al", 0.7768, 0.2038, 0.7057], ["N", 0.9478, 0.6506, 0.7584], ["N", 0.2917, 0.9078, 0.7047], ["O", 0.7921, 0.2832, 0.8086], ["O", 0.7193, 0.3461, 0.6091], ["N", 0.2163, 0.2467, 0.5089], ["Al", 0.1393, 0.1513, 0.9179], ["Al", 0.4735, 0.8422, 0.5579], ["O", 0.036, 0.1842, 0.8784], ["N", 0.0054, 0.0748, 0.5142], ["Al", 0.8266, 0.8939, 0.9321], ["O", 0.3718, 0.8733, 0.9764], ["Ti", 0.9675, 0.3304, 0.6933], ["N", 0.7472, 0.6803, 0.8186], ["O", 0.9724, 0.5236, 0.5092], ["O", 0.7233, 0.5939, 0.9691], ["N", 0.9694, 0.6277, 0.6231], ["N", 0.9095, 0.414, 0.9772], ["O", 0.1107, 0.0639, 0.6573], ["Al", 0.3008, 0.3073, 0.8571], ["Al", 0.102, 0.0012, 0.6082], ["Al", 0.8567, 0.553, 0.7298], ["O", 0.8139, 0.7655, 0.5905], ["Al", 0.6069, 0.641, 0.5248], ["O", 0.1847, 0.5375, 0.6466], ["Al", 0.4405, 0.4737, 0.5605], ["O", 0.6877, 0.6283, 0.8987], ["Al", 0.2345, 0.3435, 0.6983], ["Al", 0.8963, 0.702, 0.6632], ["O", 0.93, 0.9012, 0.7399], ["Al", 0.7348, 0.2935, 0.859], ["O", 0.2653, 0.9334, 0.8212], ["Al", 0.5862, 0.2903, 0.6042], ["O", 0.4181, 0.5659, 0.763], ["O", 0.5, 0.958, 0.7427], ["Al", 0.0167, 0.7754, 0.7378], ["O", 0.6827, 0.9252, 0.6287], ["Al", 0.9012, 0.2098, 0.7863], ["Al", 0.0558, 0.5382, 0.7528], ["O", 0.6759, 0.6772, 0.4828], ["Al", 0.0879, 0.1878, 0.532], ["O", 0.9907, 0.4162, 0.8931], ["N", 0.4831, 0.298, 0.6448], ["Al", 0.7066, 0.4353, 0.5663], ["N", 0.1915, 0.5896, 0.746], ["O", 0.0999, 0.1403, 0.5861], ["O", 0.7798, 0.0612, 0.7087], ["O", 0.8528, 0.0755, 0.7991], ["Al", 0.4944, 0.1549, 0.8569], ["Al", 0.6438, 0.6103, 0.6867], ["O", 0.7429, 0.1492, 0.5062], ["N", 0.2406, 0.3145, 0.6398], ["Al", 0.8138, 0.9071, 0.604], ["Ti", 0.3944, 0.7982, 0.7094], ["Al", 0.3455, 0.1764, 0.9302], ["Al", 0.0527, 0.4949, 0.8522], ["N", 0.2963, 0.6605, 0.8303], ["O", 0.4172, 0.2814, 0.9564], ["O", 0.5909, 0.759, 0.5571]]}, "definitions": "The barrier for holes is the channel's valence edge less the insulator's, and that for electrons is the insulator's conduction edge less the channel's. By our own rule, the glass's valence edge passes over one filled level for every 20 anions, which in oxides usually puts it 0.2 to 0.7 eV under the highest, and with nitrogen can put it further. Its conduction edge passes over up to as many empty levels that are spread over fewer than ten atoms.", "run_times": ["r²SCAN and HSE06 on the channel's crystal in our DFT code (8 atoms): 64 s on 16 vCPUs (AMD EPYC).", "melt, quench and vibrations of the glass with PET-MAD, 6 runs (122 atoms): 1,543 to 2,869 s each on 4 vCPUs (AMD EPYC, Intel Xeon).", "r²SCAN relaxation of the glass in our DFT code, 6 runs (122 atoms): 136 to 544 s each on 16 vCPUs (AMD EPYC).", "levels of the glass in our DFT code, once with HSE06 and twice with dielectric-dependent PBE0, 6 runs (122 atoms): 207 to 402 s each on 16 vCPUs (AMD EPYC, Intel Xeon).", "melt and quench of the insulator on the channel with PET-MAD, 10 runs (291 atoms): 600 to 1,730 s each on 16 vCPUs (AMD EPYC, Intel Xeon).", "r²SCAN relaxation of the stack in our DFT code, 10 runs (291 atoms): 300 to 833 s each on 16 vCPUs (AMD EPYC, Intel Xeon)."]}